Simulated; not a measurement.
{"formula": "Ca3AlO", "space_group": "Pm-3m", "property": "surface energy and work function", "of": {"face": "(1 0 0)", "terminations": ["CaAl, with Ca2O at 2.41 Å beneath it as cut", "Ca2O, with CaAl at 2.41 Å beneath it as cut"]}, "method": {"name": "r²SCAN on a slab", "program": "dft", "known_error": "In our r²SCAN tests on four faces of Fe and Ni, work functions were 0.25 to 1.0 eV too low, and Fe's mean surface energy matched measurement; other magnets' are untested."}, "notes": ["The slab was started in the crystal's magnetic order, and no other was tried at the face.", "The surface stress is rough: in our test on one face of a metal, it went from 0.8 to 1.9 N/m with the mesh and the thickness.", "The cut breaks 17.2 Ca–Al (3.41 Å) and 4.3 Ca–O (2.41 Å) bonds per nm², for the two new faces together.", "The slab's two sides differ, so its energy and stress are their means, and any pair of numbers is in the order of the terminations.", "The slab is bare and stoichiometric. A learned potential (PET-OMat) chose its cut and starting positions, from which r²SCAN relaxed it, with its middle held. A reconstruction may have been missed, and no other thickness was tried.", "The remaining notes are on the crystal's structure and ground state.", "r²SCAN can give a metal moments that are too large, or that the real one lacks, and can choose the wrong order."], "caution": "The crystal's structure or ground state is in some doubt; see the notes after the results.", "values": {"mean_surface_energy_J_per_m2": 0.78, "work_function_eV": [3.06, 2.58], "mean_tensile_surface_stress_averaged_over_directions_N_per_m": 0.5, "outer_atoms_move_out_from_slab_middle_A": [{"Ca": 0.01, "Al": -0.28}, {"Ca": -0.07, "O": -0.12}]}, "structure": {"cell": {"a": 4.822}, "sites": [["Ca", "3c", 0, 0.5, 0.5], ["Al", "1a", 0, 0, 0], ["O", "1b", 0.5, 0.5, 0.5]], "relaxed_in": "r²SCAN", "starting_structure": "a calculated one, made by putting other elements into a structure from the Materials Project or the Crystallography Open Database and relaxing it with the learned potential PET-OMat", "slab": {"atoms": 15, "thickness_A": 14.5, "surface_cell": {"a": 4.82, "b": 4.82, "gamma": 90.0}}}, "ground_state": {"method": "r²SCAN", "program": "dft", "energy_above_hull_meV_per_atom": 13, "magnetic_order": "ferromagnetic", "kind_of_order_is_decided_in_this_method": false}, "notes_on_the_results": {"notes": ["The remaining notes are on the crystal's structure and ground state.", "The magnetic order is undecided, since a rougher run with opposed spins, which are slight within the atomic spheres, ended near or below parallel spins and wasn't followed up."]}, "run_times": {"this_property": ["The learned potential PET-OMat, first guess at the structure, which DFT may not use (5 atoms): 9 s on 4 vCPUs (AMD EPYC).", "The learned potential PET-OMat, screening and relaxations of candidate slabs, 3 runs (at most 96 atoms): from 28 s (1 face) to 1.8 min (7 faces) on 16 vCPUs (AMD EPYC), summing to 2.8 min.", "r²SCAN relaxation in a fixed cell (15 atoms, 64 k-points, spin-polarised, cell with vacuum, 4 steps): 92 s on 4 vCPUs (Intel Xeon 6975P-C).", "r²SCAN relaxation in a fixed cell, 3 runs (spin-polarised, cell with vacuum): from 37 s (20 atoms, 36 k-points, 5 steps) to 2.3 min (40 atoms, 24 k-points, 4 steps) on 16 vCPUs (AMD EPYC), summing to 4.0 min.", "r²SCAN single point, 5 runs (spin-polarised): from 26 s (5 atoms, 1,536 k-points) to 6.2 min (20 atoms, 96 k-points, cell with vacuum) on 4 vCPUs (AMD EPYC), summing to 12 min.", "r²SCAN single point, 3 runs (spin-polarised): from 28 s (20 atoms, 64 k-points, cell with vacuum) to 2.1 min (40 atoms, 40 k-points, cell with vacuum) on 16 vCPUs, summing to 3.5 min.", "Together these used 3.6 vCPU-hours.", "These runs were for 4 cuts of its faces together."]}}